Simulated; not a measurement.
{"material": "amorphous SiO₂/largely crystalline HfO₂ with an oxide layer of 50% Ge and 50% Sr, at 3.6×10¹⁴ cations/cm²", "family": "thinner and thicker dipole layers between amorphous silica and largely crystalline hafnia", "design": {"dopant": "Sr", "codopant": "Ge", "share": 50, "cations": 4}, "added_cations_1e14_per_cm2": {"Ge": 1.81, "Sr": 1.81}, "method": "Learned potentials made this structure. NEP89 quenched the two films, and PET-MAD relaxed them, and then, with every mass set to 25 u, melted the middle of the stack at 5000 K, held it at 3200 K for 4.5 ps, cooled it to 1400 K in 9 ps and then to 100 K, and relaxed it. r²SCAN at 500 eV (PAW, Γ point, dipole correction) then relaxed it for up to 12 steps, towards 0.12 eV/Å. Atoms tagged 0 stayed where the potentials put them, and those tagged 2 moved as one body. The undoped stacks' and crystalline oxides' values were calculated beforehand in the DFT code, with the same PAW files. A threshold shift is the vacuum step of a blank, which is the same stack with a layer of HfO₂, less this stack's. The blank's layer has as many cations as this one. What HSE06 adds to the blank is taken from a blank with eight. No cell was tested for whether bonds still join the silica to the hafnia.", "check_against_measurements": "At this dose the method failed its check. With La, Al and Y, mean shifts from the blank were 0.165 V off, where predicting no shift gives 0.166, though the three came out in the measured order. From the stack with no layer, which wasn't the check's zero, they were 0.05 V off. The measured values were interpolated or scaled from other doses, and the other elements and quantities are unchecked at this one. No measured shift was compared for Ge. Measured with Sr alone, in other stacks: the most negative of five caps of unknown dose (Kirsch et al., Applied Physics Letters, 2008), whose shifts were 0.25 to 0.6 V in size (Sivasubramani et al., VLSI Symposium 2007).", "limits": "There is no silicon channel, gate metal or fixed charge, and the layer was put at the interface by hand. The potentials have no explicit long-range electrostatics. PET-MAD's energies favour large dipoles more than r²SCAN's do, so it probably exaggerates differences between layers. The slab's free faces can set its gap. The melt's height is fixed by an assumed volume for each oxide, which the added thickness mostly repeats.", "note": "This is one small glass. Its step scatters from glass to glass by 0.6 to 1.2 V, depending on the layer, so only the mean of many is a prediction. A state's shares are as the DFT code divides it among the atoms, and another division would give other shares.", "zero_of_the_shifts": "The blank only adds HfO₂ to HfO₂, which should shift nothing, yet its vacuum step lies 0.21 ± 0.05 V from that of the stack with no layer, for an unknown cause. So the zero of these shifts is unsure by about that much, and those from the blank were mostly more negative than the measured ones.", "threshold_shift_of_all_cells_V": {"mean": -0.44, "standard_error": 0.072, "cells": 128, "mean_from_the_stack_with_no_layer": -0.226}, "r2SCAN": {"vacuum_step_hafnia_less_silica_eV": -2.014, "slab_gap_eV": 3.922, "highest_filled_state_shares": {"O": 0.96, "Si": 0.04, "Hf": 0.0, "Sr": 0.0, "Ge": 0.0}, "lowest_empty_state_shares": {"O": 0.39, "Si": 0.0, "Hf": 0.61, "Sr": 0.0, "Ge": 0.0}, "threshold_shift_V": 1.027, "largest_force_left_eV_per_angstrom": 0.106, "dopants": {"Ge": {"effective_coordination_number": 3.98, "oxygen_bond_angstrom": 1.747, "share_of_its_oxygens_on_Si": 0.38, "share_of_its_oxygens_on_Hf": 0.62}, "Sr": {"effective_coordination_number": 5.91, "oxygen_bond_angstrom": 2.571, "share_of_its_oxygens_on_Si": 0.25, "share_of_its_oxygens_on_Hf": 0.75}}, "Si_O_Si_bridges": 47, "oxygens_on_one_Si": 3, "O_O_bonds": 0}, "structure_from_the_learned_potentials": {"cell_angstrom": [10.5, 10.5, 28.0], "elements": "O O Si O O O O O O Si Si O Si Si Si O O O Si O O O Si O O O Si Si O O Si O O O Si O Si O O Si O O O O O Si O Si O Si Si O O Si Si Si O O O O O Si O O O O Si Si O O O O Hf Hf O Hf O O Hf O Hf O O Hf Hf O Hf O Hf O O O O O O Hf O O O O O Hf O Hf O O Hf Hf O O Hf O O O O O O O O O Hf O O O O Hf O O Hf Hf Hf O O Hf O Hf Hf O O O O O Hf O Sr O Ge Sr Ge O O O O O", "tags": "1000010001111101010001000001111010010001110111011001110010010001001010101112121211112221212222111111221111212121222121221211221211112222222211221111111111", "positions_angstrom": [[5.266, 4.584, 10.219], [2.27, 1.735, 8.447], [4.449, 5.534, 6.25], [8.019, 7.15, 5.257], [8.524, 3.012, 6.482], [10.347, 5.364, 10.458], [5.318, 6.712, 5.509], [0.569, 9.319, 8.697], [6.514, 10.289, 7.747], [2.94, 0.77, 9.601], [2.041, 7.904, 11.926], [5.678, 8.581, 9.641], [1.195, 2.8, 12.046], [2.025, 0.259, 12.392], [6.81, 8.898, 8.565], [6.913, 1.525, 15.095], [5.598, 1.404, 5.884], [8.321, 9.046, 9.194], [6.651, 0.181, 6.149], [6.735, 7.722, 7.455], [9.37, 0.597, 7.901], [3.563, 0.533, 12.829], [8.494, 4.187, 7.594], [1.124, 5.967, 8.373], [9.398, 8.479, 6.948], [2.342, 7.92, 7.226], [1.857, 1.486, 6.859], [9.684, 3.923, 10.213], [4.361, 1.075, 10.347], [2.043, 6.565, 12.834], [7.966, 4.681, 12.478], [7.057, 4.287, 8.294], [3.99, 5.036, 12.622], [2.818, 5.676, 6.156], [5.484, 4.293, 8.639], [1.112, 4.209, 12.98], [4.62, 2.615, 6.382], [8.17, 0.663, 5.712], [8.886, 5.684, 7.178], [5.098, 8.378, 11.128], [1.567, 9.246, 12.763], [5.616, 6.918, 11.593], [1.88, 10.378, 6.628], [3.494, 8.339, 11.303], [10.463, 2.749, 10.997], [1.127, 6.19, 9.957], [4.791, 5.529, 7.845], [2.448, 4.969, 12.124], [5.608, 9.732, 11.909], [1.972, 9.331, 7.861], [1.638, 6.504, 6.906], [8.265, 4.137, 10.981], [8.308, 3.449, 13.535], [5.25, 5.322, 11.673], [9.27, 1.555, 6.577], [6.573, 7.714, 5.835], [1.061, 7.665, 10.633], [0.367, 1.914, 6.3], [4.869, 4.063, 5.65], [5.815, 1.91, 12.388], [4.868, 2.918, 7.984], [9.285, 6.987, 6.296], [3.149, 9.836, 8.853], [6.39, 4.719, 12.624], [9.59, 3.572, 8.622], [6.321, 9.27, 5.362], [4.865, 0.697, 11.862], [9.541, 9.507, 8.204], [1.858, 0.54, 10.795], [3.066, 2.214, 6.062], [2.457, 5.532, 10.562], [0.346, 6.641, 5.904], [4.868, 4.378, 18.552], [8.415, 3.968, 18.69], [10.062, 0.01, 18.869], [3.142, 0.645, 21.206], [6.638, 0.406, 19.039], [8.392, 9.737, 20.727], [6.872, 6.62, 17.279], [6.64, 7.332, 22.74], [10.363, 1.505, 17.409], [6.554, 3.091, 18.711], [10.209, 5.574, 19.091], [6.527, 1.68, 17.172], [10.141, 5.893, 21.217], [3.138, 4.519, 22.691], [8.395, 3.228, 22.313], [8.293, 0.723, 13.043], [4.893, 8.48, 22.311], [8.406, 5.201, 17.127], [1.393, 7.009, 20.925], [4.89, 1.764, 20.92], [4.892, 7.011, 20.922], [3.14, 9.769, 22.674], [2.603, 3.264, 11.468], [8.159, 9.508, 18.573], [4.822, 0.354, 17.065], [1.616, 0.277, 17.158], [5.082, 5.744, 17.053], [9.073, 8.713, 14.272], [10.14, 7.331, 22.74], [3.142, 5.892, 21.217], [3.179, 0.419, 19.131], [3.202, 1.697, 17.459], [3.338, 8.445, 18.291], [8.486, 2.432, 17.269], [6.641, 5.895, 21.214], [4.861, 9.63, 18.644], [10.146, 2.078, 22.734], [7.936, 10.388, 16.817], [8.392, 8.483, 22.312], [4.807, 2.895, 16.927], [8.397, 4.487, 20.734], [1.396, 1.763, 20.915], [1.387, 9.734, 20.727], [7.158, 6.997, 15.324], [6.644, 9.775, 22.683], [1.247, 5.274, 16.915], [4.897, 9.736, 20.728], [10.146, 4.521, 22.691], [1.598, 9.436, 18.584], [3.142, 2.075, 22.74], [0.897, 8.044, 17.406], [10.282, 2.989, 18.892], [4.887, 4.485, 20.734], [4.891, 3.228, 22.315], [8.68, 7.762, 17.854], [6.642, 4.522, 22.685], [1.479, 4.229, 18.627], [8.633, 0.024, 14.86], [10.158, 6.516, 17.253], [3.119, 5.566, 19.048], [8.39, 7.012, 20.923], [10.144, 0.644, 21.207], [6.642, 2.081, 22.736], [1.392, 8.478, 22.311], [6.642, 0.646, 21.208], [3.144, 7.329, 22.743], [10.141, 9.773, 22.682], [8.393, 1.763, 20.92], [1.468, 2.75, 16.965], [3.189, 3.062, 18.894], [1.394, 3.227, 22.313], [1.392, 4.483, 20.732], [3.004, 6.839, 16.535], [1.121, 1.477, 13.017], [7.214, 2.013, 13.417], [10.439, 3.84, 15.026], [8.638, 7.045, 14.396], [8.647, 6.074, 12.91], [6.332, 8.364, 18.256], [9.961, 6.279, 15.246], [6.683, 5.587, 19.113], [10.058, 1.206, 15.449]]}, "structure_after_r2SCAN": {"cell_angstrom": [10.5, 10.5, 28.0], "elements": "O O Si O O O O O O Si Si O Si Si Si O O O Si O O O Si O O O Si Si O O Si O O O Si O Si O O Si O O O O O Si O Si O Si Si O O Si Si Si O O O O O Si O O O O Si Si O O O O Hf Hf O Hf O O Hf O Hf O O Hf Hf O Hf O Hf O O O O O O Hf O O O O O Hf O Hf O O Hf Hf O O Hf O O O O O O O O O Hf O O O O Hf O O Hf Hf Hf O O Hf O Hf Hf O O O O O Hf O Sr O Ge Sr Ge O O O O O", "tags": "1000010001111101010001000001111010010001110111011001110010010001001010101112121211112221212222111111221111212121222121221211221211112222222211221111111111", "positions_angstrom": [[5.278, 4.517, 10.226], [2.27, 1.735, 8.447], [4.449, 5.534, 6.25], [8.019, 7.15, 5.257], [8.524, 3.012, 6.482], [10.179, 5.348, 10.421], [5.318, 6.712, 5.509], [0.569, 9.319, 8.697], [6.514, 10.289, 7.747], [2.986, 0.771, 9.594], [2.051, 7.807, 11.893], [5.681, 8.532, 9.631], [1.398, 2.734, 11.967], [2.049, 0.178, 12.375], [6.81, 8.898, 8.565], [7.288, 0.582, 15.09], [5.598, 1.404, 5.884], [8.317, 9.051, 9.193], [6.651, 0.181, 6.149], [6.735, 7.722, 7.455], [9.37, 0.597, 7.901], [3.585, 0.394, 12.848], [8.494, 4.187, 7.594], [1.124, 5.967, 8.373], [9.398, 8.479, 6.948], [2.342, 7.92, 7.226], [1.857, 1.486, 6.859], [9.72, 3.816, 10.21], [4.418, 0.97, 10.389], [2.053, 6.484, 12.815], [7.994, 4.1, 12.529], [7.057, 4.287, 8.294], [4.06, 5.074, 12.632], [2.818, 5.676, 6.156], [5.484, 4.293, 8.639], [1.235, 4.076, 12.968], [4.62, 2.615, 6.382], [8.17, 0.663, 5.712], [8.886, 5.684, 7.178], [5.132, 8.214, 11.107], [1.568, 9.172, 12.688], [5.752, 6.796, 11.575], [1.88, 10.378, 6.628], [3.524, 8.148, 11.264], [10.734, 2.744, 10.856], [1.033, 6.095, 9.964], [4.791, 5.529, 7.845], [2.508, 4.918, 12.153], [5.601, 9.53, 11.954], [1.972, 9.331, 7.861], [1.638, 6.504, 6.906], [8.326, 3.638, 11.017], [8.272, 2.844, 13.578], [5.359, 5.213, 11.693], [9.27, 1.555, 6.577], [6.573, 7.714, 5.835], [1.049, 7.574, 10.626], [0.367, 1.914, 6.3], [4.869, 4.063, 5.65], [5.982, 1.53, 12.535], [4.868, 2.918, 7.984], [9.285, 6.987, 6.296], [3.149, 9.836, 8.853], [6.458, 4.486, 12.61], [9.59, 3.572, 8.622], [6.321, 9.27, 5.362], [4.899, 0.505, 11.886], [9.541, 9.507, 8.204], [1.908, 0.551, 10.799], [3.066, 2.214, 6.062], [2.309, 5.334, 10.571], [0.346, 6.641, 5.904], [5.368, 3.212, 18.524], [8.925, 2.84, 18.644], [10.57, -1.12, 18.828], [3.648, -0.576, 21.177], [7.146, -0.749, 19.012], [8.897, 8.516, 20.698], [7.367, 5.497, 17.278], [7.146, 6.111, 22.712], [10.865, 0.388, 17.325], [7.058, 1.936, 18.715], [10.691, 4.378, 19.065], [7.012, 0.57, 17.184], [10.647, 4.672, 21.188], [3.643, 3.297, 22.662], [8.901, 2.007, 22.285], [8.6, 0.092, 12.962], [5.399, 7.258, 22.282], [8.914, 4.073, 17.056], [1.899, 5.788, 20.896], [5.396, 0.542, 20.892], [5.398, 5.79, 20.894], [3.645, 8.548, 22.645], [2.861, 3.154, 11.541], [8.679, 8.408, 18.501], [5.338, -0.773, 17.04], [2.101, -0.863, 17.096], [5.601, 4.588, 17.042], [9.416, 7.903, 14.167], [10.646, 6.11, 22.711], [3.648, 4.671, 21.188], [3.677, -0.737, 19.093], [3.694, 0.558, 17.417], [3.844, 7.32, 18.226], [8.975, 1.337, 17.225], [7.147, 4.674, 21.185], [5.364, 8.485, 18.605], [10.651, 0.857, 22.705], [8.494, 9.335, 16.74], [8.898, 7.261, 22.283], [5.298, 1.776, 16.928], [8.902, 3.266, 20.705], [1.902, 0.541, 20.886], [1.893, 8.513, 20.698], [7.621, 6.098, 15.403], [7.15, 8.553, 22.654], [1.68, 4.128, 16.854], [5.403, 8.514, 20.699], [10.652, 3.3, 22.663], [2.102, 8.318, 18.548], [3.648, 0.854, 22.712], [1.408, 6.888, 17.452], [10.783, 1.81, 18.844], [5.393, 3.264, 20.706], [5.397, 2.007, 22.287], [9.182, 6.617, 17.931], [7.148, 3.3, 22.656], [1.96, 3.067, 18.575], [9.017, -0.782, 14.728], [10.643, 5.409, 17.254], [3.605, 4.394, 18.999], [8.896, 5.79, 20.894], [10.649, -0.578, 21.178], [7.147, 0.86, 22.708], [1.898, 7.257, 22.283], [7.147, -0.575, 21.18], [3.65, 6.108, 22.714], [10.647, 8.551, 22.653], [8.899, 0.541, 20.892], [1.974, 1.619, 16.933], [3.672, 1.893, 18.872], [1.9, 2.006, 22.284], [1.898, 3.262, 20.703], [3.508, 5.666, 16.536], [1.188, 1.44, 12.999], [7.436, 1.273, 13.446], [10.692, 2.917, 14.936], [9.067, 6.238, 14.437], [8.929, 5.328, 12.958], [6.841, 7.248, 18.203], [10.391, 5.452, 15.254], [7.205, 4.413, 19.087], [10.529, 0.264, 15.335]]}, "run_times": ["melt and quench of 2 cells with the learned potential PET-MAD, 64 runs (154 atoms): 1,842 to 5,367 s each on 4 vCPUs (AMD EPYC, Intel Xeon).", "r²SCAN relaxation, 128 runs (154 atoms): 109 to 813 s each on 16 vCPUs (AMD EPYC, Intel Xeon).", "HSE06 single point, 4 runs (154 atoms): 447 to 645 s each on 16 vCPUs (AMD EPYC)."]}